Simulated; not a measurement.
{"formula": "C16H12I2N4O2", "space_group": "P-1", "property": "relaxed structure and formation energy", "method": {"name": "r²SCAN+rVV10", "program": "dft", "known_error": "On molecular and organic crystals with hydrogen in our tests, none with a Hubbard U, it put 14 formation energies 0.1 eV per atom below their measured enthalpies, and made volumes 5% too small, on average. Its competing phases and elements may have used any of our builds. Put on one zero, their energies agreed within 0.13 meV per atom in nine of ten, but about one magnetic run in fifty ended in another state."}, "notes": ["The values with spin–orbit coupling rest on a further run, with no atom moved. All the others leave it out.", "The hull is built from a list of measured and predicted phases of these elements, in the same method. Most of those were relaxed by a learned potential and then loosely by DFT, which in a few left the potential's cell as it was.", "The formation energy leaves out zero-point energy, which matters with so much hydrogen.", "The cohesive energy is relative to free atoms, and not to free molecules.", "An organic compound can lie far above the hull and still keep, since its bonds change only over high barriers.", "The groups are judged by their atoms' distances, and leave out bonds to metals.", "A label such as C1 counts that element's sites, in the structure's order.", "The formation energy is relative to graphite, H₂ molecules, O₂ molecules, N₂ molecules and solid I₂.", "Our list of phases has no other structure of this formula, so none was compared."], "caution": "Some of these results are doubtful; see the notes after them.", "structure": {"cell": {"a": 9.211, "b": 10.186, "c": 10.716, "alpha": 89.45, "beta": 68.83, "gamma": 63.97}, "sites": [["C", "2i", -0.004, 0.1156, 0.3054], ["C", "2i", 0.0082, 0.1974, 0.0905], ["C", "2i", 0.014, 0.442, 0.7361], ["C", "2i", 0.0707, 0.8531, 0.7947], ["C", "2i", 0.0835, 0.4973, 0.6243], ["C", "2i", 0.1435, 0.13, 0.2915], ["C", "2i", 0.1566, 0.2118, 0.0786], ["C", "2i", 0.2261, 0.1793, 0.1781], ["C", "2i", 0.2487, 0.7329, 0.2326], ["C", "2i", 0.2663, 0.4348, 0.5592], ["C", "2i", 0.2877, 0.2698, 0.7192], ["C", "2i", 0.3328, 0.7758, 0.1168], ["C", "2i", 0.3495, 0.6072, 0.2739], ["C", "2i", 0.3702, 0.3194, 0.6082], ["C", "2i", 0.399, 0.424, 0.9192], ["C", "2i", 0.4701, 0.4743, 0.8045], ["H", "2i", 0.0115, 0.2626, 0.919], ["H", "2i", -0.0011, 0.5869, 0.5888], ["H", "2i", 0.0665, 0.922, 0.6059], ["H", "2i", 0.1276, 0.5113, 0.2105], ["H", "2i", 0.108, 0.7958, 0.291], ["H", "2i", 0.2178, 0.2512, -0.0092], ["H", "2i", 0.2599, 0.8732, 0.0811], ["H", "2i", 0.2592, 0.484, 0.9825], ["H", "2i", 0.365, 0.178, 0.7581], ["H", "2i", 0.4101, 0.2379, 0.0865], ["H", "2i", 0.3894, 0.5739, 0.7763], ["H", "2i", 0.5122, 0.2686, 0.5584], ["O", "2i", 0.0604, 0.7687, 0.0034], ["O", "2i", 0.3634, 0.1973, 0.1714], ["N", "2i", 0.1125, 0.3303, 0.7837], ["N", "2i", 0.2588, 0.567, 0.3919], ["N", "2i", 0.3568, 0.4794, 0.4441], ["N", "2i", 0.4942, 0.3009, 0.9575], ["I", "2i", 0.2455, 0.0796, 0.4417], ["I", "2i", 0.2882, 0.884, 0.7743]], "relaxed_in": "r²SCAN+rVV10", "before_relaxation": {"source": "a measured one from the Crystallography Open Database", "space_group": "P-1", "cell": {"a": 9.239, "b": 10.497, "c": 10.828, "alpha": 88.21, "beta": 69.55, "gamma": 64.3}, "sites": [["C", "2i", 0, 0.1139, 0.3022], ["C", "2i", 0.0109, 0.1958, 0.0895], ["C", "2i", 0.0236, 0.4407, 0.7359], ["C", "2i", 0.0666, 0.8555, 0.7979], ["C", "2i", 0.0924, 0.4961, 0.6252], ["C", "2i", 0.1448, 0.1304, 0.2906], ["C", "2i", 0.1568, 0.2114, 0.0791], ["C", "2i", 0.2253, 0.1798, 0.1786], ["C", "2i", 0.2569, 0.7323, 0.2376], ["C", "2i", 0.271, 0.4302, 0.5584], ["C", "2i", 0.2908, 0.2648, 0.7147], ["C", "2i", 0.3394, 0.7754, 0.1224], ["C", "2i", 0.3532, 0.6062, 0.2754], ["C", "2i", 0.3729, 0.313, 0.6037], ["C", "2i", 0.4039, 0.4252, 0.9175], ["C", "2i", 0.4735, 0.4759, 0.8036], ["H", "2i", 0.0049, 0.2475, 0.9307], ["H", "2i", 0.0213, 0.5748, 0.5967], ["H", "2i", 0.053, 0.918, 0.6223], ["H", "2i", 0.0957, 0.5148, 0.2185], ["H", "2i", 0.1399, 0.7871, 0.2878], ["H", "2i", 0.2097, 0.2437, 0.004], ["H", "2i", 0.2757, 0.8613, 0.0977], ["H", "2i", 0.2883, 0.48, 0.9715], ["H", "2i", 0.3587, 0.1853, 0.7446], ["H", "2i", 0.3944, 0.2324, 0.1055], ["H", "2i", 0.4066, 0.5619, 0.7809], ["H", "2i", 0.4928, 0.2678, 0.561], ["O", "2i", 0.0589, 0.7707, 0.0049], ["O", "2i", 0.3628, 0.1985, 0.1731], ["N", "2i", 0.1193, 0.3267, 0.7809], ["N", "2i", 0.2634, 0.5658, 0.3947], ["N", "2i", 0.3614, 0.4738, 0.4413], ["N", "2i", 0.4938, 0.3016, 0.954], ["I", "2i", 0.2433, 0.0838, 0.4422], ["I", "2i", 0.2829, 0.8852, 0.7792]]}}, "values": {"formation_energy_eV_per_atom": -0.014, "energy_above_hull_meV_per_atom": 344, "cohesive_energy_eV_per_atom": 4.99, "band_gap_eV": 1.03, "gap_is_direct": false, "least_direct_gap_eV": 1.1, "density_g_per_cm3": 2.19, "volume_Å3_per_atom": 11.52, "magnetic_order": "none", "formation_energy_with_spin_orbit_eV_per_atom": -0.013, "band_gap_with_spin_orbit_eV": 1.01, "least_direct_gap_with_spin_orbit_eV": 1.08, "covalent_groups_of_non_metals_per_formula_unit": {"C6H4I2O2": 1, "C10H8N4": 1}, "dimensions_of_bonding": 0, "is_polar": false, "nearest_neighbours_Å": {"H–O": 1.01, "C–H": 1.08, "N–N": 1.25, "C–O": 1.33, "C–N": 1.34, "C–C": 1.38, "C–I": 2.1}, "neighbours": {"C1, C5, C7, C9, C14 and C16": "1 H at 1.08 Å and 2 C at 1.38 to 1.40 Å (C–C–C 118 to 122°)", "C2 and C8": "1 O at 1.33 to 1.34 Å and 2 C at 1.40 to 1.41 Å", "C3, C11, C12 and C15": "1 H at 1.08 to 1.09 Å, 1 N at 1.34 Å and 1 C at 1.38 to 1.39 Å (N–C–C 122 to 124°)", "C4 and C6": "2 C at 1.38 to 1.41 Å (120 to 121° apart) and 1 I at 2.10 Å", "C10 and C13": "2 C at 1.39 to 1.40 Å and 1 N at 1.41 Å", "H1 and H10": "1 O at 1.01 to 1.02 Å, facing 1 N at 1.60 to 1.74 Å (O–H···N 173 to 176°)", "H2, H3, H4, H5, H6, H7, H8, H9, H11 and H12": "1 C at 1.08 to 1.09 Å", "O1 and O2": "1 H at 1.01 to 1.02 Å and 1 C at 1.33 to 1.34 Å", "N1 and N4": "2 C at 1.34 Å (118 to 119° apart)", "N2 and N3": "1 N at 1.25 Å and 1 C at 1.41 Å (N–N–C 114°)", "I1 and I2": "1 C at 2.10 Å"}, "lowest_mixture_of_other_formulas": [{"formula": "C", "share_of_atoms": 0.424}, {"formula": "NH4I", "space_group": "P4/nmm", "share_of_atoms": 0.333, "formation_energy_eV_per_atom": -0.499, "structure_is_from": "the Materials Project"}, {"formula": "NH4HCO3", "space_group": "Pccn", "share_of_atoms": 0.139, "formation_energy_eV_per_atom": -0.965, "structure_is_from": "the Materials Project"}, {"formula": "NH4CH2O2N", "space_group": "Ibam", "share_of_atoms": 0.076, "formation_energy_eV_per_atom": -0.731, "structure_is_from": "the Materials Project"}, {"formula": "N2", "space_group": "P4_2/mnm", "share_of_atoms": 0.028, "formation_energy_eV_per_atom": -0.047, "structure_is_from": "the Materials Project"}], "energy_above_that_mixture_meV_per_atom": 344}, "measured": ["Measured at 190 K: a = 9.239 Å, b = 10.497 Å, c = 10.828 Å, α = 88.21°, β = 69.55° and γ = 64.30° (Hutchins et al., CrystEngComm, 2016; COD 7226340). The relaxed volume is 5.5% smaller. In the measured cell, the relaxed fractional coordinates put every atom but H within 0.11 Å of its measured place, and every H within 0.27 Å. A measured place of H is often rough, above all where it was found with X-rays, which hardly see H and put it too near the atom that it is bonded to."], "notes_on_the_results": {"notes": ["DFT reaches this structure both by itself and after a learned potential has taken the relaxation's first steps. No distortion of lower symmetry was looked for, except any that an order of spins or orbitals brings, so the crystal may be unstable against one.", "Its volume ends 6% smaller than in the measured structure from which it began. The calculation leaves out thermal and zero-point expansion.", "The strongest bonds, judged by their lengths, form separate C₁₀H₈N₄ and C₆H₄O₂I₂ groups, and the shortest contact between those is H–N at 1.60 Å. Between atoms other than H it is O–N at 2.63 Å.", "No moments survive from a start with parallel spins.", "The band gap is indirect, from Γ to the zone-boundary point k = (0.5, 0.5, 0). The least direct gap lies at a point near k = (0.3, 0.44, −0.07). Here k is in the reciprocal axes of the conventional cell.", "In our tests on crystals of molecules, so narrow a gap in r²SCAN+rVV10 was typically 25 to 40% narrower than HSE06's, which may itself be too narrow."]}, "run_times": {"relaxation_and_ground_state": ["The learned potential PET-MAD, first guess at the structure, which DFT may not use (72 atoms): 57 s on 4 vCPUs (Intel Xeon).", "r²SCAN+rVV10 single point, 3 runs (72 atoms, 12 k-points): from 18 s to 25 s (both of those: spin-polarised) on 16 vCPUs (Intel Xeon), summing to 64 s.", "r²SCAN+rVV10 relaxation, 5 runs (72 atoms): from 29 s (36 k-points, 2 steps) to 1.7 min (24 k-points, 17 steps) on 16 vCPUs (Intel Xeon), summing to 5.0 min.", "r²SCAN+rVV10 single point with band energies, 3 runs (72 atoms, 12 k-points): from 19 s (bands at 30 k-points) to 55 s (bands at 68 k-points) on 16 vCPUs (Intel Xeon), summing to 1.7 min.", "r²SCAN+rVV10+SOC single point with band energies (72 atoms, 12 k-points, bands at 13 k-points): 44 s on 16 vCPUs (Intel Xeon).", "Together these used 2.3 vCPU-hours."]}}